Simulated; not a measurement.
{"formula": "Ti2IrPt5", "space_group": "Pbam", "property": "electric field gradients and quadrupole couplings", "method": {"name": "r²SCAN", "program": "dft", "known_error": "These runs use's own PAW data, which differ from the ground state's."}, "notes": ["The gradients are for atoms at rest. Vzz is the tensor's principal value of largest size. A coupling is the size of eQVzz/h, for the isotope's tabulated quadrupole moment Q (Stone, IAEA, INDC(NDS)-0833, 2021). A site's number counts its element's sites in the structure's order.", "Spin–orbit coupling is left out, which can move the gradients at and beside Ir and Pt. In our tests it moved some heavy elements' by next to nothing, and Bi's in Bi₂Se₃ by over half."], "caution": "Some of these results are doubtful; see the notes after them.", "structure": {"cell": {"a": 5.536, "b": 11.078, "c": 3.889}, "sites": [["Ti", "4g", 0.2411, 0.1217, 0], ["Ir", "2b", 0, 0, 0.5], ["Pt", "2d", 0, 0.5, 0.5], ["Pt", "4g", 0.2485, 0.8763, 0], ["Pt", "4h", 0.0019, 0.7507, 0.5]], "relaxed_in": "r²SCAN", "starting_structure": "a calculated one from the Alexandria database"}, "values": {"sites": {"Ti": {"Vzz_1e21_V_per_m2": -0.32, "asymmetry": 0.67, "isotope": "49Ti", "quadrupole_coupling_size_MHz": 1.91, "highest_NQR_line_MHz": 0.39}, "Ir": {"Vzz_1e21_V_per_m2": -5.45, "asymmetry": 0.18, "Vzz_axis": "at 90° to its shortest bond (to Ti)", "isotope": "191Ir", "quadrupole_coupling_size_MHz": 108, "highest_NQR_line_MHz": 54.1}, "Pt1": {"Vzz_1e21_V_per_m2": -5.92, "asymmetry": 0.54}, "Pt2": {"Vzz_1e21_V_per_m2": -5.22, "asymmetry": 0.4}, "Pt3": {"Vzz_1e21_V_per_m2": -5.5, "asymmetry": 0.23}}}, "ground_state": {"method": "r²SCAN", "program": "dft", "energy_above_hull_meV_per_atom": 1, "magnetic_order": "none"}, "notes_on_the_results": {"notes": ["By Löwdin's projections in the DFT code, Ir's d orbitals hold 8.02 electrons, and dxy + dx²−y² − (dxz + dyz)/2 − dz² is +0.05, with z along the axis of Vzz. These counts move charge from anions to cations, so they compare only between sites with like neighbours, and to about 0.03 electron. A positive imbalance makes Vzz more positive, but uneven p orbitals, which aren't counted, often outweigh it.", "The gradient at Pt1, Pt2 and Pt3 is what is left of large parts that cancel.", "The gradient at Ir is less sure than the known error says.", "At Ti, Pt1, Pt2 and Pt3, a coarser mesh of k-points may change the gradient by up to a quarter, or by 0.04 × 10²¹ V/m² where it is small.", "We haven't compared a gradient at Pt1, Pt2 and Pt3 with measurement, so the known error doesn't cover it."]}, "run_times": {"this_property": ["r²SCAN single point with electric field gradients (16 atoms, 800 k-points): 2.4 min on 4 vCPUs (Intel Xeon).", "r²SCAN single point with electric field gradients on a coarser k-mesh as a check (16 atoms, 378 k-points): 99 s on 4 vCPUs (Intel Xeon).", "r²SCAN single point (16 atoms, 378 k-points): 40 s on 16 vCPUs (Intel Xeon).", "Together these used 27 vCPU-minutes."]}}